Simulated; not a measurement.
{"formula": "CsGdSiS4", "space_group": "P2_12_12_1", "property": "orbital make-up of the electronic states", "method": {"name": "r²SCAN+rVV10, with Löwdin's projections of the states", "program": "our DFT code", "known_error": "In our tests on 61 crystals, our DFT code and VASP agreed within 0.05 eV on a centre and 1 point on a share nine times in ten, but another choice of orbitals often changes a share by 10 to 60% of itself, and typically moves a centre by 0.1 eV, or by 0.3 for an early metal's d and 0.7 for a metal's p."}, "notes": ["Our DFT code projects the states on free atoms' orbitals, made orthogonal by Löwdin's method, and our own script averages over energy, so counts and shares are approximate.", "A shell's centre is the mean energy of the middle 80% of its filled states, over all its element's atoms, and its marks are the means around their 10% and 90% points. Its count includes its share of the bonds, so a formally empty shell has one too.", "r²SCAN puts Gd's filled 4f states about 3 eV too high, and its empty ones too low.", "Energies are from the valence-band top, and states are counted down to −12 eV, or −17 for Cs 5p, Gd 5d, Si 3p and S 3p. A shell may have gaps between its marks, so its centre is a mean and needn't be a level. Weight in a distant band can pull a mark far out, and the centre too.", "The shares of the highest filled and the lowest empty state are means over any states that are degenerate with them. Those within 0.3 eV can differ, since a flatter band nearby can outweigh that state.", "The rest of the states lies in shells that aren't named, such as most elements' outer s, or in no orbital, as between the atoms. Most metals' empty p shells aren't projected on, so their neighbours' counts and shares take in part of that weight.", "The empty d shell of Cs isn't projected on, so the other atoms' shares take in part of that weight.", "The d shell of Gd is wide enough to take in part of the neighbours' states, so its weight in the filled states can be too high.", "These states are calculated without spin–orbit coupling, which would split Cs 5p and Gd 4f.", "The remaining notes are on the crystal's structure and ground state.", "The gap in r²SCAN+rVV10 is typically 20 to 30% too narrow, by our tests.", "r²SCAN+rVV10 can choose the wrong magnetic order, or give one to a crystal that really has none."], "caution": "The crystal's structure or ground state is in some doubt; see the notes after the results.", "structure": {"cell": {"a": 6.348, "b": 6.689, "c": 17.59}, "sites": [["Cs", "4a", -0.0025, 0.01, 0.032], ["Gd", "4a", 0.2076, 0.5178, 0.7279], ["Si", "4a", 0.2106, 0.0193, 0.3343], ["S", "4a", 0.0531, 0.515, 0.0939], ["S", "4a", 0.0682, 0.748, 0.8553], ["S", "4a", 0.1052, 0.2457, 0.8465], ["S", "4a", 0.1134, 0.0696, 0.2205]], "relaxed_in": "r²SCAN+rVV10", "starting_structure": "a measured one from the Crystallography Open Database"}, "values": {"filled_shells": {"Cs 5p": {"electrons_per_atom": 6.0, "centre_eV": -7.31, "lower_mark_eV": -7.4, "upper_mark_eV": -6.9}, "Gd 5d": {"electrons_per_atom": 1.7, "centre_eV": null, "lower_mark_eV": null, "upper_mark_eV": -0.7}, "Gd 4f": {"electrons_per_atom": 7.1, "centre_eV": -4.05, "lower_mark_eV": -4.1, "upper_mark_eV": -3.9}, "Si 3p": {"electrons_per_atom": 2.2, "centre_eV": null, "lower_mark_eV": null, "upper_mark_eV": -2.8}, "S 3p": {"electrons_per_atom": 4.8, "centre_eV": -1.75, "lower_mark_eV": -4.3, "upper_mark_eV": -0.4}}, "shares_within_0.3_eV_of_the_valence_band_top_percent": {"S 3p": 93, "Gd 5d": 2, "Gd 4f": 1, "the rest": 3}, "shares_within_0.3_eV_of_the_conduction_band_bottom_percent": {"Gd 4f": 95, "Gd 5d": 2, "S 3p": 1, "the rest": 2}, "shares_of_the_highest_filled_state_percent": {"S 3p": 94, "Gd 5d": 2, "Gd 4f": 2, "the rest": 2}, "shares_of_the_lowest_empty_state_percent": {"Gd 4f": 91, "Gd 5d": 5, "S 3p": 1, "the rest": 3}}, "ground_state": {"method": "r²SCAN+rVV10", "program": "our DFT code", "energy_above_hull_meV_per_atom": 0, "magnetic_order": "antiferromagnetic", "kind_of_order_is_decided_in_this_method": false}, "notes_on_the_results": {"notes": ["Part of Gd 5d lies far down, among the s bands, which pull its lower mark down to −11.8 eV, and can pull its centre too, which comes out at −3.14 eV, so neither is given as a value.", "Part of Si 3p lies far down, among the s bands, which pull its lower mark down to −11.9 eV, and can pull its centre too, which comes out at −6.42 eV, so neither is given as a value.", "The highest energy at which Cs 5p holds most of the states is −7.12 eV, and the next band begins 0.85 eV above that.", "The remaining notes are on the crystal's structure and ground state.", "Learned potentials relaxed some other structures of this formula and put them higher, and DFT didn't calculate them, so one may still be lower.", "The magnetic order is undecided, since the lowest states are too close to rank with confidence.", "The gap depends on the order: in r²SCAN+rVV10 and on the same k-points, another state, with a net moment of 3.5 μB per formula unit, has a gap that is 0.07 eV narrower."]}, "run_times": {"this_property": ["Our DFT code, r²SCAN+rVV10 single point with density of states (28 atoms, 48 k-points, 324-point k-mesh for the density of states, spin-polarised): 13 min on 16 vCPUs (AMD EPYC)."]}}